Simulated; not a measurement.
{"formula": "K4AcPu3O12", "space_group": "I4/mmm", "property": "magnetic ground state among collinear orders", "method": {"name": "r²SCAN", "program": "dft", "known_error": "On compounds of Ce, Yb and the actinides in our tests, it told rightly whether a magnet has a net moment or is an antiferromagnet in 29 of 41, and gave moments to 30 of 43 that have no magnetic order."}, "notes": ["The moments are spins alone, and a site's is that within a sphere whose radius is about 0.4 of its atom's shortest bond.", "A label such as Pu1 counts that element's sites, in the structure's order.", "The values with spin–orbit coupling rest on a further run, with no atom moved and the spins started along c. All the others leave it out. A small change in an actinide's spin doesn't show that the coupling matters little.", "A partly filled 5f shell has several states in r²SCAN, and a calculation can end in one that is up to 0.1 eV per atom above the lowest, with another gap and another ranking of the magnetic orders. An order of the 5f electrons can distort a crystal far more here than it really does: in our tests it strained a cubic one by 3.5%.", "The moments on plutonium are the spins alone, without the orbital moment, which opposes the spin and is usually as large or larger. The real moments on plutonium, and their order, may be quite different, or they may vanish.", "r²SCAN puts the filled 5f levels of plutonium too high and the empty ones too low, so the real gap may be much wider than r²SCAN's, as it was by 1.5 to 2 eV in our tests of three dioxides.", "The ground state's two gaps alone don't show whether spin–orbit coupling has inverted the bands.", "With spin–orbit coupling a gap in r²SCAN is usually too narrow, unless the bands are inverted, so it needn't be nearer the real one than the gap without."], "caution": "Some of these results are doubtful; see the notes after them.", "values": {"magnetic_order": "ferrimagnetic", "kind_of_order_is_decided_in_this_method": true, "net_moment_μB_per_formula_unit": 5.0, "magnetisation_T": 0.18, "site_moments_μB": {"Pu1": -1.0, "Pu2": 2.67, "O1": -0.11, "O4": 0.04, "O2": 0.05, "O3": -0.13}, "with_spin_orbit": {"sizes_of_spin_moments_μB": {"Pu": {"from": 1.21, "to": 2.47}}, "net_spin_moment_μB_per_formula_unit": 6.65}, "without_it_on_the_same_k_points": {"sizes_of_spin_moments_μB": {"Pu": {"from": 1.0, "to": 2.67}}, "net_spin_moment_μB_per_formula_unit": 5.0}, "list_of_orders": [{"order": "the ground state's order (spins opposed in none of the Pu2–Pu2 pairs at 4.36 Å and all of the Pu1–Pu2 pairs at 4.37 Å)", "energy_meV_per_magnetic_atom": -1.9}, {"order": "parallel spins", "energy_meV_per_magnetic_atom": 0}, {"order": "spins opposed in none of the Pu2–Pu2 pairs at 4.36 Å and half of the Pu1–Pu2 pairs at 4.37 Å", "energy_meV_per_magnetic_atom": 1.0}, {"order": "spins opposed in all of the Pu2–Pu2 pairs at 4.36 Å and all of the Pu1–Pu2 pairs at 4.37 Å", "energy_meV_per_magnetic_atom": 10.7}]}, "structure": {"cell": {"a": 8.734, "c": 8.726}, "sites": [["K", "8f", 0.25, 0.25, 0.25], ["Ac", "2a", 0, 0, 0], ["Pu", "2b", 0, 0, 0.5], ["Pu", "4c", 0, 0.5, 0], ["O", "4d", 0, 0.5, 0.25], ["O", "4e", 0, 0, 0.2741], ["O", "8i", 0.2768, 0, 0], ["O", "8j", 0.2676, 0.5, 0]], "relaxed_in": "r²SCAN", "starting_structure": "a calculated one from the Alexandria database"}, "ground_state": {"method": "r²SCAN", "program": "dft", "energy_above_hull_meV_per_atom": 45}, "notes_on_the_results": {"notes": ["By their coarse meshes of k-points, the list's energies can be several meV off.", "The crystal's relaxation began in space group Im-3m with 20 atoms in the primitive cell, and didn't keep that symmetry.", "Spins are opposed in all of the Pu1–Pu2 pairs at 4.37 Å and in all at 6.17 Å. The pairs that O bridges at over 140° are Pu–O–Pu at 4.37 Å (180°), 2/3 opposed.", "This is the lowest state found from 19 collinear starts. The list's distances and energies, per Pu, are from rougher runs with fewer k-points, on one structure close to the final one. With the two compared states relaxed and with the full k-points, this state lies 2.4 meV per Pu below parallel spins. The list leaves out further states, from +13.7 up.", "The starting structure's symmetry leaves electrons in a partly filled degenerate level, so strains that split it were tried too, and led to this state. Parallel spins weren't found with the same distortion, so the small difference between the two may hold more than a coupling of the spins.", "Spin–orbit coupling, which the search of orders leaves out, splits an f shell's levels by itself, so the real crystal may gain nothing by distorting."]}}